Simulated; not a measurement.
{"material": "amorphous SiO₂/largely crystalline HfO₂ with an oxide layer of 75% Sr and 25% Ho", "family": "dipole layers between amorphous silica and largely crystalline hafnia", "design": {"dopant": "Sr", "codopant": "Ho", "share": 25}, "added_cations_1e14_per_cm2": {"Ho": 1.81, "Sr": 5.44}, "method": "Learned potentials made this structure. NEP89 quenched the two films, and PET-MAD relaxed them, and then, with every mass set to 25 u, melted the middle of the stack at 5000 K, held it at 3200 K for 4.5 ps, cooled it to 1400 K in 9 ps and then to 100 K, and relaxed it. r²SCAN in our DFT code at 500 eV (PAW, Γ point, dipole correction) then relaxed it for up to 12 steps, towards 0.12 eV/Å. Atoms tagged 0 stayed where the potentials put them, and those tagged 2 moved as one body. The undoped stacks' and crystalline oxides' values were calculated beforehand in our DFT code, with the same PAW files. A threshold shift is the vacuum step of a blank, which is the same stack with a layer of HfO₂, less this stack's. The learned potential is poor for open 4f shells, so it melted Y in place of Ho, and only the DFT relaxation tells the two apart. There Ho is trivalent, with its 4f electrons held in the core, so their levels are left out of the gap.", "check_against_measurements": "This method missed its check: for six elements, differences between mean shifts were 0.32 V off, where 0.25 was allowed and predicting no change gives 0.44. That supports a large change's direction, and not its size. The other quantities are unchecked. No measured shift was compared for Ho. Measured with Sr alone, in other stacks: the most negative of five caps of unknown dose (Kirsch et al., Applied Physics Letters, 2008), whose shifts were 0.25 to 0.6 V in size (Sivasubramani et al., VLSI Symposium 2007).", "limits": "There is no silicon channel, gate metal or fixed charge, and the layer was put at the interface by hand. The potentials have no explicit long-range electrostatics. PET-MAD's energies favour large dipoles more than r²SCAN's do, so it probably exaggerates differences between layers. The slab's free faces can set its gap. The melt's height is fixed by an assumed volume for each oxide, which the added thickness mostly repeats.", "note": "This is one small glass. Its step scatters from glass to glass by 0.6 to 1.2 V, depending on the layer, so only the mean of many is a prediction. A state's shares are as our DFT code divides it among the atoms, and another division would give other shares.", "caution": "Some of these results are doubtful; see the notes after them.", "zero_of_the_shifts": "The blank only adds HfO₂ to HfO₂, which should shift nothing, yet its vacuum step lies 0.26 ± 0.05 V from that of the stack with no layer, for an unknown cause. So the zero of these shifts is unsure by about that much, and those from the blank were mostly more negative than the measured ones.", "threshold_shift_of_all_cells_V": {"mean": -0.954, "standard_error": 0.081, "cells": 128, "mean_from_the_stack_with_no_layer": -0.689}, "r2SCAN": {"vacuum_step_hafnia_less_silica_eV": -0.778, "slab_gap_eV": 3.699, "highest_filled_state_shares": {"Si": 0.0, "O": 0.95, "Hf": 0.02, "Ho": 0.0, "Sr": 0.03}, "lowest_empty_state_shares": {"Si": 0.05, "O": 0.59, "Hf": 0.01, "Ho": 0.01, "Sr": 0.33}, "threshold_shift_V": -0.701, "largest_force_left_eV_per_angstrom": 0.065, "dopants": {"Ho": {"effective_coordination_number": 4.71, "oxygen_bond_angstrom": 2.179, "share_of_its_oxygens_on_Si": 0.36, "share_of_its_oxygens_on_Hf": 0.82}, "Sr": {"effective_coordination_number": 4.17, "oxygen_bond_angstrom": 2.447, "share_of_its_oxygens_on_Si": 0.43, "share_of_its_oxygens_on_Hf": 0.7}}, "Si_O_Si_bridges": 43, "oxygens_on_one_Si": 10, "O_O_bonds": 0}, "structure_from_the_learned_potentials": {"cell_angstrom": [10.5, 10.5, 29.0], "elements": "Si O Si O O O O O O Si O O Si O O O Si O O O Si O O O Si O O O O O Si O Si Si Si Si Si Si O O O O O Si Si O O O Si O O Si O Si Si O O Si O Si O O O O Si O O O O O Si O O Hf O O O O O O O O Hf Hf O Hf O O Hf O O O O O O O O O Hf Hf Hf Hf Hf Hf Hf O Hf O O O O O Hf Hf Hf Hf O O O Hf O O O Hf O O O Hf O O O O O Hf Hf O O O O Hf O Hf O O Ho O O O Sr Sr Sr Sr Sr O Sr O O O Ho O O", "tags": "00101001100001000111111100000101000011100011011011010110011001000110111021122122111211212121211222121211122111121121221122221122221212211212122111111111111111111", "positions_angstrom": [[4.132, 8.754, 5.807], [2.688, 8.373, 5.105], [9.0, 10.119, 12.34], [7.721, 10.191, 6.168], [8.692, 0.834, 11.289], [3.812, 10.216, 6.415], [1.936, 1.716, 5.925], [3.874, 2.813, 10.11], [3.392, 8.731, 11.863], [5.612, 3.394, 6.519], [0.353, 2.418, 8.015], [10.269, 0.332, 6.521], [8.254, 7.881, 8.342], [9.355, 3.089, 10.157], [8.756, 3.938, 7.777], [3.432, 5.638, 8.225], [9.342, 2.672, 8.608], [1.87, 1.175, 10.715], [5.695, 3.176, 17.974], [6.383, 2.74, 10.697], [8.072, 6.922, 16.585], [5.321, 5.04, 10.274], [8.111, 3.051, 12.581], [1.59, 6.34, 9.976], [0.407, 1.832, 6.477], [3.043, 1.366, 8.195], [9.001, 9.326, 8.325], [4.945, 4.82, 6.095], [0.233, 7.231, 5.426], [0.154, 10.206, 12.437], [9.237, 6.753, 5.865], [3.676, 7.978, 9.387], [8.638, 3.799, 6.15], [2.546, 6.866, 8.85], [3.883, 5.871, 6.67], [1.753, 7.31, 5.952], [3.23, 7.48, 12.964], [6.462, 2.882, 12.363], [4.16, 0.062, 10.149], [9.83, 2.774, 5.65], [2.514, 5.866, 5.775], [5.71, 3.415, 8.123], [0.174, 2.365, 12.262], [1.183, 1.009, 12.214], [7.04, 8.724, 5.949], [5.816, 4.346, 12.769], [2.209, 1.002, 13.416], [8.46, 1.379, 8.131], [5.34, 3.5, 9.71], [8.157, 10.307, 13.674], [4.424, 7.41, 6.695], [7.197, 7.904, 11.068], [5.634, 8.903, 5.145], [5.504, 5.592, 11.803], [9.17, 2.351, 11.583], [9.16, 6.843, 7.488], [8.917, 5.226, 5.437], [3.212, 1.329, 9.792], [7.829, 7.263, 9.744], [3.354, 1.25, 6.626], [6.888, 8.104, 7.47], [3.99, 8.084, 14.218], [7.098, 3.296, 5.854], [4.581, 2.198, 6.115], [8.854, 0.055, 7.281], [1.799, 6.789, 13.193], [5.847, 8.809, 10.851], [1.863, 7.658, 7.572], [6.693, 6.675, 11.992], [4.061, 6.204, 12.214], [4.226, 8.974, 10.492], [8.114, 7.74, 5.202], [9.222, 1.507, 23.841], [9.613, 10.291, 19.741], [2.872, 5.018, 20.213], [6.413, 1.504, 23.891], [9.223, 5.009, 23.838], [8.444, 6.997, 18.251], [1.483, 3.255, 22.079], [3.978, 8.505, 23.842], [7.46, 1.512, 16.405], [8.216, 5.048, 20.202], [8.148, 10.241, 15.751], [0.017, 10.254, 23.467], [6.475, 7.169, 17.047], [4.398, 3.308, 19.736], [3.973, 1.512, 23.837], [5.44, 1.567, 19.943], [7.85, 1.506, 22.368], [0.496, 3.169, 18.145], [4.014, 6.754, 21.882], [2.212, 1.527, 16.477], [9.229, 8.507, 23.841], [5.382, 8.297, 19.728], [3.148, 6.806, 18.112], [3.97, 5.009, 23.842], [6.412, 5.005, 23.892], [4.008, 3.262, 21.882], [6.935, 1.549, 18.369], [5.267, 6.756, 23.468], [7.014, 8.632, 18.621], [2.602, 5.007, 22.366], [9.647, 3.22, 19.796], [9.717, 6.686, 19.811], [4.097, 6.708, 19.841], [6.733, 3.256, 22.078], [0.02, 6.756, 23.463], [6.31, 9.583, 15.559], [8.11, 8.594, 20.269], [0.222, 1.495, 20.033], [2.935, 1.467, 20.186], [9.259, 3.254, 21.884], [1.691, 4.951, 18.287], [1.648, 8.539, 18.426], [7.85, 5.006, 22.367], [1.747, 1.485, 18.476], [9.262, 10.254, 21.884], [1.163, 5.006, 23.889], [0.568, 6.734, 18.124], [4.351, 10.291, 19.784], [1.163, 1.505, 23.895], [6.419, 8.507, 23.893], [6.736, 10.255, 22.076], [5.262, 3.256, 23.465], [5.393, 5.158, 19.678], [3.113, 10.138, 18.262], [6.738, 6.757, 22.081], [5.27, 10.254, 23.466], [1.486, 10.256, 22.079], [4.013, 10.252, 21.885], [0.156, 8.501, 19.939], [9.263, 6.757, 21.881], [8.15, 1.408, 20.139], [2.605, 8.507, 22.368], [2.599, 1.506, 22.368], [8.351, 10.109, 18.065], [0.247, 4.96, 19.902], [1.489, 6.758, 22.074], [1.802, 8.639, 16.355], [0.013, 3.254, 23.468], [3.064, 3.3, 18.28], [7.854, 8.506, 22.369], [1.169, 8.504, 23.891], [2.85, 8.473, 20.237], [7.065, 4.911, 18.308], [5.816, 10.256, 18.276], [8.407, 8.743, 11.708], [8.357, 5.39, 16.225], [4.392, 8.478, 16.482], [1.938, 4.857, 11.57], [9.476, 2.982, 16.102], [5.546, 10.008, 13.413], [0.694, 6.762, 15.452], [8.841, 8.094, 15.821], [3.685, 3.22, 15.958], [9.952, 0.701, 15.473], [5.705, 1.801, 13.192], [8.354, 3.167, 18.271], [1.387, 0.022, 15.297], [0.555, 10.307, 18.204], [1.816, 4.826, 16.298]]}, "structure_after_r2SCAN": {"cell_angstrom": [10.5, 10.5, 29.0], "elements": "Si O Si O O O O O O Si O O Si O O O Si O O O Si O O O Si O O O O O Si O Si Si Si Si Si Si O O O O O Si Si O O O Si O O Si O Si Si O O Si O Si O O O O Si O O O O O Si O O Hf O O O O O O O O Hf Hf O Hf O O Hf O O O O O O O O O Hf Hf Hf Hf Hf Hf Hf O Hf O O O O O Hf Hf Hf Hf O O O Hf O O O Hf O O O Hf O O O O O Hf Hf O O O O Hf O Hf O O Ho O O O Sr Sr Sr Sr Sr O Sr O O O Ho O O", "tags": "00101001100001000111111100000101000011100011011011010110011001000110111021122122111211212121211222121211122111121121221122221122221212211212122111111111111111111", "positions_angstrom": [[4.132, 8.754, 5.807], [2.688, 8.373, 5.105], [9.131, 10.051, 12.29], [7.721, 10.191, 6.168], [8.69, 0.763, 11.278], [3.812, 10.216, 6.415], [1.936, 1.716, 5.925], [3.942, 2.76, 10.112], [3.504, 8.724, 11.897], [5.612, 3.394, 6.519], [0.353, 2.418, 8.015], [10.269, 0.332, 6.521], [8.254, 7.881, 8.342], [9.404, 3.03, 10.168], [8.756, 3.938, 7.777], [3.432, 5.638, 8.225], [9.342, 2.672, 8.608], [1.942, 1.126, 10.705], [6.314, 3.131, 18.08], [6.441, 2.691, 10.692], [8.59, 6.859, 16.655], [5.386, 4.994, 10.265], [8.192, 3.029, 12.552], [1.577, 6.352, 9.97], [0.407, 1.832, 6.477], [3.043, 1.366, 8.195], [9.001, 9.326, 8.325], [4.945, 4.82, 6.095], [0.233, 7.231, 5.426], [0.257, 10.04, 12.169], [9.237, 6.753, 5.865], [3.669, 7.969, 9.396], [8.638, 3.799, 6.15], [2.546, 6.866, 8.85], [3.883, 5.871, 6.67], [1.753, 7.31, 5.952], [3.455, 7.492, 13.01], [6.551, 2.827, 12.355], [4.225, 0.028, 10.101], [9.83, 2.774, 5.65], [2.514, 5.866, 5.775], [5.71, 3.415, 8.123], [0.216, 2.2, 12.286], [1.256, 0.863, 12.185], [7.04, 8.724, 5.949], [5.86, 4.272, 12.767], [2.257, 0.794, 13.401], [8.46, 1.379, 8.131], [5.384, 3.454, 9.716], [8.528, 10.337, 13.726], [4.424, 7.41, 6.695], [7.217, 7.838, 11.063], [5.634, 8.903, 5.145], [5.555, 5.518, 11.797], [9.23, 2.26, 11.584], [9.16, 6.843, 7.488], [8.917, 5.226, 5.437], [3.265, 1.296, 9.787], [7.904, 7.242, 9.75], [3.354, 1.25, 6.626], [6.888, 8.104, 7.47], [4.391, 8.018, 14.18], [7.098, 3.296, 5.854], [4.581, 2.198, 6.115], [8.854, 0.055, 7.281], [2.007, 6.88, 13.329], [5.888, 8.734, 10.789], [1.863, 7.658, 7.572], [6.752, 6.595, 11.979], [4.128, 6.164, 12.198], [4.268, 8.953, 10.489], [8.114, 7.74, 5.202], [9.911, 1.452, 23.916], [10.242, 10.244, 19.8], [3.524, 4.967, 20.274], [7.102, 1.45, 23.966], [9.912, 4.954, 23.914], [9.041, 6.924, 18.3], [2.172, 3.201, 22.155], [4.667, 8.45, 23.917], [7.969, 1.463, 16.488], [8.862, 4.995, 20.259], [8.592, 10.203, 15.794], [0.706, 10.199, 23.543], [7.013, 7.078, 17.154], [5.029, 3.252, 19.81], [4.662, 1.457, 23.912], [6.081, 1.515, 20.035], [8.539, 1.452, 22.444], [1.107, 3.135, 18.209], [4.703, 6.7, 21.958], [2.762, 1.495, 16.512], [9.917, 8.453, 23.917], [6.033, 8.244, 19.844], [3.764, 6.778, 18.2], [4.659, 4.954, 23.918], [7.101, 4.95, 23.968], [4.696, 3.208, 21.958], [7.545, 1.486, 18.486], [5.956, 6.701, 23.543], [7.627, 8.567, 18.709], [3.29, 4.952, 22.442], [10.282, 3.177, 19.867], [10.338, 6.64, 19.871], [4.746, 6.66, 19.916], [7.422, 3.201, 22.154], [0.708, 6.701, 23.539], [6.743, 9.535, 15.58], [8.769, 8.528, 20.327], [0.869, 1.449, 20.089], [3.584, 1.419, 20.251], [9.948, 3.2, 21.96], [2.323, 4.9, 18.38], [2.269, 8.499, 18.511], [8.538, 4.952, 22.443], [2.369, 1.444, 18.548], [9.951, 10.2, 21.959], [1.852, 4.952, 23.965], [1.178, 6.678, 18.21], [4.972, 10.228, 19.851], [1.851, 1.45, 23.97], [7.108, 8.453, 23.969], [7.425, 10.2, 22.151], [5.951, 3.202, 23.541], [6.033, 5.113, 19.749], [3.722, 10.099, 18.323], [7.427, 6.702, 22.157], [5.959, 10.2, 23.542], [2.175, 10.202, 22.155], [4.701, 10.198, 21.96], [0.797, 8.458, 20.003], [9.951, 6.703, 21.957], [8.804, 1.356, 20.226], [3.294, 8.452, 22.443], [3.288, 1.452, 22.444], [8.935, 10.071, 18.14], [0.887, 4.915, 19.989], [2.178, 6.703, 22.149], [2.35, 8.582, 16.434], [0.702, 3.2, 23.543], [3.678, 3.233, 18.353], [8.543, 8.452, 22.444], [1.858, 8.45, 23.966], [3.505, 8.436, 20.306], [7.685, 4.847, 18.406], [6.429, 10.194, 18.37], [8.339, 8.708, 11.807], [8.915, 5.342, 16.262], [4.915, 8.346, 16.484], [1.85, 5.024, 11.7], [10.021, 2.894, 16.192], [5.974, 9.898, 13.429], [1.162, 6.706, 15.638], [9.298, 8.076, 15.902], [4.315, 3.175, 16.047], [10.417, 0.609, 15.536], [5.867, 1.72, 13.219], [8.963, 3.107, 18.35], [1.859, -0.027, 15.432], [1.16, 10.27, 18.249], [2.454, 4.803, 16.387]]}, "notes_on_the_results": {"known_limit": "Where our DFT code holds a lanthanide's 4f shell in the core, it uses pslibrary's PAW files with an added f projector. That projector was set by agreement with VASP, so a repeat in VASP isn't wholly independent. "}, "run_times": ["melt and quench of 2 cells with the learned potential PET-MAD, 64 runs (161 atoms): 2,515 to 6,656 s each on 4 vCPUs (AMD EPYC, Intel Xeon).", "r²SCAN relaxation in our DFT code, 128 runs (161 atoms): 128 to 1,848 s each on 16 vCPUs (AMD EPYC, Intel Xeon).", "HSE06 single point in our DFT code, 4 runs (161 atoms): 502 to 836 s each on 16 vCPUs (AMD EPYC, Intel Xeon)."]}